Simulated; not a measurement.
{"step": "Hf(N(CH3)2)3* → Hf(N(CH3)2)2* + N(CH3)2*", "face": "HfN(100)", "about": "Part of a network of reactions for the thermal atomic layer deposition of HfN on itself. The slab was cut from the crystal at rev-vdW-DF2's lattice (a = 4.529 Å), and is 6.9 Å thick, with its lowest 50% of atoms held and Hf and N outermost. In rev-vdW-DF2 it had the lowest surface energy of 6 endings with the film's own formula, of 6 low-index faces that aren't polar, each in its smallest cell. In rev-vdW-DF2's tests of this slab with Cl, CO and an adatom, a finer k-mesh than the energies' moved an energy of adsorption by up to 0.02 eV (1.1%), a wider cell (where the site was the same) by 0.01 eV (0.6%), and more held layers by 0.07 eV (3.0%), where the percentages are of those energies' mean size. Its low work function can bring the program's warning of density in the vacuum, but 7.5 Å more vacuum moved the energies of NH₃, NH₂ and Br by at most 0.001 eV (0.1% of their binding). Vibrations are taken on a rigid slab, so by the reduced mass the stretch of a bond to one of its N, other than H's, can be a quarter or more too low.", "method": "Plane-wave PAW DFT in our DFT code. rev-vdW-DF2 made the structures and vibrations, from starts that learned potentials proposed, and r²SCAN+rVV10, optB88-vdW and RPBE are single points on those structures. optB88-vdW is close kin to rev-vdW-DF2, so their agreement shows little, and RPBE has no dispersion, so it binds large fragments too weakly. A star marks what is adsorbed. Each fragment is alone in its cell on a clean face, where a film that grows is crowded and rough. Energies are electronic, with no zero-point energy unless they say so. The slab is Hf60N60, with its lowest 60 atoms held, in a cell of 1.54 nm² by 25 Å, with a dipole correction. Its k-mesh is 2×2 shifted for structures and 3×3 shifted for energies, which are extrapolated from a Gaussian smearing of 0.2 eV. Each energy had a search for lower electronic states. rev-vdW-DF2's also tested for a magnet, and the other methods have spin only where it found one. Wavenumbers are with the slab held still, so by the reduced mass the stretch of a bond to one of its atoms is too low, by up to about half where that atom is much the lighter. Reactants and products are each at their lowest found, and apart, from runs that aren't among those timed here. Atoms count as bonded within 1.22 times the sum of their covalent radii plus 0.1 Å, and hollows of different stacking aren't told apart.", "search": "The learned potential PET-MAD began 18 scans and 40 guesses with the bonds half made, and refined the lowest, which it also tried at 24 other places. Another learned potential climbed from 32 copies of the lowest tops. DFT tried 2 of the lowest paths, and a lower one may exist. Moves between sites and conformers are taken to be faster than the step. One calculator jumped between all these structures, which is the likely cause of any warning on its trajectory's energy.", "known_errors": ["Against 15 barriers of small molecules on Ru, Rh, Ir and NiAl, derived from measurements (three are those of functionals that match molecular beams, one of them RPBE), the mean absolute error was 0.41 eV (46% of the mean size) in rev-vdW-DF2, 0.50 (55%) in r²SCAN+rVV10, 0.35 (39%) in optB88-vdW and 0.16 (18%) in RPBE. On average rev-vdW-DF2 put the 7 from the gas 0.56 eV (77%) too low, the 5 splittings on the surface 0.29 eV (31%) too low and the 3 recombinations 0.28 eV (22%) too high. In rev-vdW-DF2, 29 differences between them of over 0.2 eV (0.87 on average) were 58% off, and 86% had the right sign. So rev-vdW-DF2 missed our pass mark (0.2 eV and 25%, with differences under 50% off and 85% right in sign). RPBE met it. Trends between faces are barely tested. No measured case had a halogen, a precursor or a large ligand, or was on Mo or a silicide.", "In all 26 whole reactions that were checked against tabulated enthalpies (of metal halides, carbonyls and RuO₄), all four methods put the way from the gaseous precursor to the film too far uphill, by a mean 1.6 to 1.9 eV a molecule (47% to 57% of the mean size). Their spread doesn't show this error, and how it's shared among the steps is unknown.", "A random 162 steps were searched again on PET-MAD alone, about three times as hard and from another seed. In rev-vdW-DF2 its top was over 0.1 eV lower (about 14% of a typical barrier) in 24, and that much higher in 11. Only 10 of the lower ones were converged saddles that lead to the products, and those were at most 0.5 eV lower.", "As a test of the program alone, VASP made r²SCAN+rVV10 single points on the same structures for 1099 steps of smaller fragments without spin. Its barriers differed from our DFT code's by a mean 0.004 eV (0.6% of their mean size), and by at most 0.03."], "outcome": "The top is a saddle that was converged on DFT's forces, with a negative curvature along its mode. DFT relaxations from its two sides gave the structures before and after it. Those could stop at 0.05 eV/Å, so either may be a shelf and no true minimum.", "top_above_the_reactants_eV": {"rev-vdW-DF2": 1.05, "r²SCAN+rVV10": 1.09, "optB88-vdW": 1.04, "RPBE": 0.9, "range": "0.19 eV, 19% of their mean size (0.05 eV without RPBE)"}, "reaction_energy_eV": {"rev-vdW-DF2": 0.11, "r²SCAN+rVV10": 0.07, "optB88-vdW": 0.07, "RPBE": 0.14, "range": "0.07 eV, of values near zero (0.04 eV without RPBE)", "signs": "agree"}, "rates": {"about": "By transition-state theory, at kT/h over the highest in free energy of the top and the two sides, with no tunnelling, diffusion or count of equivalent paths. Where two fragments meet, a constant is per site, and is to be multiplied by both coverages. The adsorbate's atoms vibrate harmonically on a rigid slab, with imaginary modes and those under 50 cm⁻¹ raised to that, which understates the entropy of what is loosely bound.", "°C": [200, 300, 400], "forward": {"rev-vdW-DF2_zero_point_change_to_the_top_eV": -0.02, "rev-vdW-DF2_prefactor_over_the_top_at_300_°C_per_s": "1.3e+13", "log10_rate_constant_per_s": {"rev-vdW-DF2": [2.1, 4.1, 5.4], "r²SCAN+rVV10": [1.7, 3.7, 5.2], "optB88-vdW": [2.2, 4.2, 5.5], "RPBE": [3.7, 5.4, 6.6], "range": [2.0, 1.7, 1.4], "range_without_RPBE": [0.5, 0.5, 0.3]}}, "backward": {"rev-vdW-DF2_zero_point_change_to_the_top_eV": 0.01, "rev-vdW-DF2_prefactor_over_the_top_at_300_°C_per_s": "1.7e+12", "log10_rate_constant_per_s": {"rev-vdW-DF2": [2.1, 3.9, 5.1], "r²SCAN+rVV10": [1.3, 3.2, 4.6], "optB88-vdW": [1.8, 3.6, 4.9], "RPBE": [4.0, 5.4, 6.5], "range": [2.7, 2.2, 1.9], "range_without_RPBE": [0.8, 0.7, 0.5]}}}, "in_rev-vdW-DF2": {"apart": {"Hf(N(CH3)2)3*": "Hf to 4 Hf and 1 N; N to 1 Hf (×2)", "Hf(N(CH3)2)2*": "Hf to 4 Hf and 1 N; N to 1 Hf (×2)", "N(CH3)2*": "N to 1 Hf"}, "along_the_path": {"before": {"eV_against_the_top_on_the_structures_mesh": -1.03, "parting_Hf1–N24_Å": 2.28, "bonded": "Hf to 4 Hf and 1 N; N to 1 Hf (×2)"}, "top": {"eV_against_the_top_on_the_structures_mesh": 0.0, "parting_Hf1–N24_Å": 3.33, "bonded": "Hf to 4 Hf and 1 N; N to 1 Hf (×2)"}, "after": {"eV_against_the_top_on_the_structures_mesh": -0.26, "parting_Hf1–N24_Å": 4.04, "bonded": "Hf to 4 Hf and 1 N; N to 1 Hf; N to 2 Hf"}}, "at_the_top": {"bonds_to_the_slab_Å": {"Hf1–N(s)": [2.19], "Hf1–Hf(s)": [3.12, 3.14, 3.2, 3.26], "N15–Hf(s)": [2.31], "N24–Hf(s)": [2.24]}, "own_bonds_Å": {"Hf1–N6": 2.06, "C2–N6": 1.44, "N6–C7": 1.45, "Hf1–N15": 2.2, "C11–N15": 1.47, "N15–C16": 1.47, "C20–N24": 1.46, "N24–C25": 1.46}, "bader_charge_e": -0.69, "bader_charges_e": {"Hf1": 1.32, "C2": 0.36, "N6": -1.18, "C7": 0.33, "C11": 0.29, "N15": -1.21, "C16": 0.3, "C20": 0.33, "N24": -1.17, "C25": 0.32}, "work_function_eV": {"clean": 2.87, "with_it": 2.95}, "d_band_centre_of_the_bonded_atoms_when_clean_eV": 1.44, "largest_move_of_a_slab_atom_Å": 0.24, "wavenumbers_cm-1": "137i 50 65 73 78 86 92 94 106 129 141 148 157 170 201 216 230 245 248 257 266 271 276 283 291 315 412 471 479 499 885 909 921 1014 1025 1045 1056 1058 1062 1099 1099 1109 1111 1116 1152 1186 1198 1233 1361 1362 1382 1384 1385 1394 1399 1406 1408 1410 1422 1423 1430 1431 1442 1444 1447 1460 2787 2802 2820 2824 2831 2832 2850 2860 2862 2885 2893 2897 2903 2917 2969 2976 2980 2988", "structure_Å": "Hf1 0.00 0.00 2.18; C2 0.01 -2.18 4.60; H3 -0.10 -2.91 3.78; H4 0.89 -2.48 5.21; H5 -0.88 -2.27 5.26; N6 0.15 -0.85 4.05; C7 0.31 0.15 5.09; H8 0.41 1.16 4.65; H9 -0.55 0.17 5.79; H10 1.23 -0.02 5.70; C11 -1.78 2.47 2.91; H12 -0.87 2.99 2.56; H13 -1.75 2.40 4.01; H14 -2.67 3.09 2.64; N15 -1.87 1.14 2.28; C16 -2.98 0.40 2.90; H17 -2.89 0.40 4.01; H18 -2.99 -0.64 2.55; H19 -3.96 0.88 2.65; C20 3.38 -2.11 2.86; H21 3.21 -3.03 2.27; H22 4.41 -2.17 3.28; H23 2.67 -2.14 3.71; N24 3.19 -0.91 2.05; C25 3.45 0.24 2.90; H26 3.32 1.18 2.35; H27 4.48 0.21 3.32; H28 2.76 0.28 3.78; Hf(s) -1.87 1.17 -0.03; Hf(s) 1.30 1.99 -0.05; Hf(s) -1.04 -1.99 -0.01; Hf(s) 2.13 -1.16 0.09; N(s) 0.12 0.00 0.00"}}, "notes": ["Whatever has over nine atoms other than H is in a wider cell than the rest. Each energy is taken against its own cell's clean slab."], "run_times": ["a search for a fragment's poses with the learned potential PET-MAD (148 atoms): 2,596 s on 16 vCPUs (Intel Xeon).", "a search for a step's saddles with the learned potential PET-MAD (148 atoms): 1,972 s on 16 vCPUs (Intel Xeon).", "rev-vdW-DF2 search for a saddle and its ends in our DFT code, with the learned potential PET-MAD choosing the steps (148 atoms): 2,245 s on 16 vCPUs (Intel Xeon).", "rev-vdW-DF2 relaxation of a slab in our DFT code (120 atoms): 125 s on 16 vCPUs (AMD EPYC).", "a run of our DFT code that needed more memory, 2 runs (120 to 148 atoms): 385 to 1,107 s each on 16 vCPUs (Intel Xeon).", "rev-vdW-DF2 single point on a slab in our DFT code, with a search for lower electronic states, 2 runs (120 to 148 atoms): 582 to 928 s each on 32 vCPUs (AMD EPYC).", "r²SCAN+rVV10 single point on a slab in our DFT code, with a search for lower electronic states, 2 runs (120 to 148 atoms): 760 to 899 s each on 16 vCPUs (AMD EPYC, Intel Xeon).", "optB88-vdW single point on a slab in our DFT code, with a search for lower electronic states, 2 runs (120 to 148 atoms): 202 to 219 s each on 16 vCPUs (AMD EPYC).", "RPBE single point on a slab in our DFT code, with a search for lower electronic states, 2 runs (120 to 148 atoms): 162 to 651 s each on 16 vCPUs (AMD EPYC, Intel Xeon).", "rev-vdW-DF2 single point on a slab in our DFT code, with a search for lower electronic states (120 atoms): 70 s on 16 vCPUs (AMD EPYC).", "searches for saddles and their ends with a learned potential, and not DFT (148 atoms): 33 s on one shared H100.", "rev-vdW-DF2 force constants of an adsorbate by finite differences in our DFT code, 5 runs (148 atoms): 1,540 to 2,592 s each on 16 vCPUs (AMD EPYC, Intel Xeon)."]}